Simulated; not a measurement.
{"formula": "BeCdGe2As4", "space_group": "I-4", "property": "dielectric response", "method": {"name": "r²SCAN perturbation theory, at 0 K", "program": "dft", "known_error": "In our tests against measurements, in r²SCAN, electronic permittivities of main-group and closed-shell compounds were typically 4% too high (65 crystals), and static ones under 20 were 4% off (85, mostly measured at room temperature)."}, "notes": ["In our tests on crystals that have gaps under 1.5 eV and no Pb or Bi, the electronic permittivity was up to 40% off.", "The indices and the reflectance, at normal incidence, hold well below the gap and above the vibrations, and the polarisability is by Clausius and Mossotti's relation. A single permittivity is a mean over directions, and the single index and the reflectance follow from the mean electronic permittivity. The principal indices are listed lowest first, and the birefringence is their spread.", "Tensors have x along a and y in the plane of a and b, and a Born tensor is that of the atom at its site's listed position, with a row for each direction of the field. An element's sites are numbered in the structure's order.", "The listed frequencies are harmonic, at Γ and transverse, with each degenerate set given once. Stability away from Γ wasn't calculated.", "The static permittivity is for a cell that keeps its shape, so it leaves out any part from a piezoelectric strain."], "caution": "Some of these results are doubtful; see the notes after them.", "values": {"static_permittivity": 14.7, "electronic_permittivity": 13.0, "ionic_permittivity": 1.7, "refractive_index": 3.61, "principal_refractive_indices": [3.587, 3.587, 3.658], "birefringence": 0.071, "reflectance_below_the_gap": 0.321, "electronic_polarisability_Å3_per_formula_unit": 34.3, "static_permittivity_tensor": [[14.7, 0, 0], [0, 14.7, 0], [0, 0, 14.9]], "electronic_permittivity_tensor": [[12.9, 0, 0], [0, 12.9, 0], [0, 0, 13.4]], "born_charges_e": [{"site": "Be", "mean": 1.35, "tensor": [[1.55, -0.21, 0], [0.21, 1.55, 0], [0, 0, 0.95]]}, {"site": "Cd", "mean": 1.83, "tensor": [[1.83, 0.16, 0], [-0.16, 1.83, 0], [0, 0, 1.82]]}, {"site": "Ge1", "mean": 2.07, "tensor": [[2.15, 0.18, 0], [-0.18, 2.15, 0], [0, 0, 1.91]]}, {"site": "Ge2", "mean": 1.81, "tensor": [[1.66, -0.57, 0], [0.57, 1.66, 0], [0, 0, 2.11]]}, {"site": "As", "mean": -1.76, "tensor": [[-1.93, -0.13, 0.26], [-0.35, -1.67, 0.1], [0.3, -0.05, -1.7]]}], "infrared_active_frequencies_cm-1": [71, 85, 116, 133, 199, 220, 240, 247, 265, 275, 440, 470], "permittivity_that_each_adds": [0.15, 0.0, 0.06, 0.07, 0.17, 0.22, 0.08, 0.13, 0.34, 0.07, 0.35, 0.07], "other_optical_frequencies_cm-1": [181, 201, 213], "highest_polar_longitudinal_frequency_cm-1": 473}, "structure": {"cell": {"a": 5.66, "c": 11.203}, "sites": [["Be", "2a", 0, 0, 0], ["Cd", "2c", 0, 0.5, 0.25], ["Ge", "2b", 0, 0, 0.5], ["Ge", "2d", 0, 0.5, 0.75], ["As", "8g", 0.2254, 0.2497, 0.8849]], "relaxed_in": "r²SCAN", "starting_structure": "a calculated one from the Open Quantum Materials Database"}, "ground_state": {"method": "r²SCAN", "program": "dft", "energy_above_hull_meV_per_atom": 39, "magnetic_order": "none"}, "notes_on_the_results": {"notes": ["The k-mesh may be coarse for the vibrations. It wasn't refined further, since a small error in their forces would change the static permittivity by under 4%.", "The least direct gap is only 0.72 eV in r²SCAN, whose gaps are usually too narrow, so the electronic permittivity and the figures that grow with it may be too large. In our tests r²SCAN's ε∞ was 7% above measurement in GaAs, but 29% in Cu₂O, whose band edge has d states.", "Of the 1.70 that the ions add to the mean permittivity, 0.35 comes from the vibration at 440 cm⁻¹ (kinetic energy 93% Be), 0.34 from that at 265 cm⁻¹ (54% Ge and 44% As) and 0.22 from that at 220 cm⁻¹ (55% As, 28% Cd and 17% Ge). The lowest vibration that adds 0.1 or more is at 71 cm⁻¹ (44% As, 38% Cd and 16% Ge), and adds 0.15. The polar vibrations' mean frequency, weighted by what each adds and taken over inverse squares, is 171 cm⁻¹.", "The lowest optical vibration's kinetic energy is 44% As, 38% Cd and 16% Ge, and the highest one's 91% Be.", "The remaining notes are on the crystal's structure and ground state.", "At its size, the gap in r²SCAN is typically 20 to 40% too narrow, by our tests, and can be under half the real one."]}, "run_times": {"this_property": ["r²SCAN DFPT Γ-point phonons, permittivity and Born charges with their ground state (8 atoms, 200 k-points, further k-points of its own for the field's response): 4.0 min on 4 vCPUs (AMD EPYC 9R45)."]}}